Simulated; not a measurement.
{"formula": "PaHBr2", "space_group": "P6_3/mmc", "property": "plasma frequency and Fermi velocity", "method": {"name": "r²SCAN+rVV10", "program": "The DFT code and BoltzTraP2 26.3.1", "known_error": "In our tests on 28 metals, its plasma frequencies missed the measured ones by 13% in the median and were mostly too high, most of all in the magnets Fe and FeSn, at 1.7 and 2.6 times the measured."}, "notes": ["BoltzTraP2 interpolated the bands from 570 irreducible k-points. The sums over the Fermi surface are at 300 K, without spin–orbit coupling. The plasma frequency is Drude's, unscreened. All electrons are taken to have one mean free path λ, which isn't calculated. Correlations that make electrons heavier are left out.", "In reality an actinide's 5f bands are much changed by spin–orbit coupling and by correlation, which are left out, so these figures are only a rough guide wherever those bands reach the Fermi level.", "These are the figures of the magnetic order that is given, and can change much with that order.", "The remaining notes are on the crystal's structure and ground state.", "Few compounds of Pa have been made, so a missing competing phase is likelier than usual.", "A partly filled 5f shell has several states in r²SCAN, and a calculation can end in one that is up to 0.1 eV per atom above the lowest, with another gap and another ranking of the magnetic orders. In our tests, r²SCAN's volumes for metals with moments on uranium, plutonium or americium ran from 6% too small to 15% too large.", "The ground state's moments on protactinium are the spins alone, without the orbital moments that spin–orbit coupling brings. The real moments on protactinium, and their order, may be quite different, and in many such metals they vanish.", "DFT can miss strong correlation in the 5f bands of protactinium, so the real states at the Fermi level may be quite different.", "Without a U, r²SCAN+rVV10 can turn an insulating oxide or halide with moments into a metal.", "r²SCAN+rVV10 can give a metal moments that are too large, or that the real one lacks, and can choose the wrong order."], "caution": "Some of these results are doubtful; see the notes after them.", "structure": {"cell": {"a": 3.853, "c": 14.428}, "sites": [["Pa", "2b", 0, 0, 0.25], ["H", "2c", "1/3", "2/3", 0.25], ["Br", "4f", "1/3", "2/3", 0.6083]], "relaxed_in": "r²SCAN+rVV10", "starting_structure": "a calculated one from the Open Quantum Materials Database"}, "values": {"plasma_frequency_eV": 0.3, "rms_fermi_velocity_1e5_m_per_s": 1.36, "resistivity_times_mean_free_path_1e-16_ohm_m2": 814, "lowest_plasma_frequency_eV": 0.01, "highest_plasma_frequency_eV": 0.37, "resistivity_times_mean_free_path_along_best_axis_1e-16_ohm_m2": 543, "resistivity_times_mean_free_path_along_worst_axis_1e-16_ohm_m2": null, "spin_polarisation_of_current_percent": 100}, "ground_state": {"method": "r²SCAN+rVV10", "program": "dft", "energy_above_hull_meV_per_atom": 0, "magnetic_order": "ferromagnetic", "kind_of_order_is_decided_in_this_method": false}, "notes_on_the_results": {"notes": ["The plasma frequency is 0.37 eV in the ab plane and 0.01 along c, with a root mean square of 0.30.", "The resistivity times λ is 543 × 10⁻¹⁶ Ω m² in the ab plane and over 100000 along c, with a harmonic mean of 814. A product of over 999 isn't given as a value, since it is only rough, and the k-mesh's noise can make it far too low.", "The mean plasma frequency is 0.30 eV for the majority spin and 0.00 eV for the minority spin, which add in squares. In these sums the two spins have 0.04 and 0.00 states per eV and atom. With one relaxation time, the current's spin polarisation is 100%, in favour of the majority spin.", "A plasma frequency under 0.2 eV may be mostly the k-mesh's noise.", "In this method it has few carriers, whose number rests on a slight overlap of the bands, so these figures are only rough.", "The remaining notes are on the crystal's structure and ground state.", "The magnetic order is undecided, since the lowest states are too close to rank with confidence."]}, "run_times": {"this_property": ["r²SCAN+rVV10 single point with band energies, 7 runs (8 atoms, 676 k-points, spin-polarised): from 6 s (bands at 57 k-points) to 37 s (bands at 320 k-points) on 16 vCPUs, summing to 2.5 min.", "BoltzTraP2, band interpolation and Boltzmann transport, 4 runs (8 atoms, 8 bands): from 2 s (57 irreducible k-points) to 3 s (570 irreducible k-points) on 4 vCPUs (AMD EPYC), summing to 9 s.", "Together these used 40 vCPU-minutes."]}}